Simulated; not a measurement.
{"formula": "Cs2Hg2UTe4", "space_group": "P2/m", "property": "band gap", "method": {"name": "HSE06, without phonons or spin–orbit coupling", "program": "dft", "known_error": "We have no test on such magnets, and in our tests on four magnetic dioxides of actinides HSE06 missed the measured gap by 0.3 eV on average."}, "notes": ["The least direct gap is taken within one spin.", "Spin–orbit coupling, which is left out, splits the 5f bands of uranium, and may change this gap markedly.", "HSE06 with spin–orbit coupling isn't set up here for magnets.", "Coordinates of k are in the reciprocal axes of the conventional cell.", "The remaining notes are on the crystal's structure and ground state.", "A partly filled 5f shell has several states in r²SCAN, and a calculation can end in one that is up to 0.1 eV per atom above the lowest, with another gap and another ranking of the magnetic orders. An order of the 5f electrons can distort a crystal far more here than it really does: in our tests it strained a cubic one by 3.5%.", "The ground state's moments on uranium are the spins alone, without the orbital moments that spin–orbit coupling brings. The real moments on uranium, and their order, may be quite different, or they may vanish.", "Spin–orbit coupling, which is left out, splits the 5f bands of uranium, and may change the band gap markedly.", "r²SCAN+rVV10 can choose the wrong magnetic order, or give one to a crystal that really has none."], "caution": "The crystal's structure or ground state is in some doubt; see the notes after the results.", "structure": {"cell": {"a": 8.934, "b": 4.485, "c": 9.676, "beta": 115.85}, "sites": [["Cs", "2m", 0.3991, 0, 0.753], ["Hg", "2n", 0.0397, 0.5, 0.3793], ["U", "1a", 0, 0, 0], ["Te", "2m", 0.2289, 0, 0.3375], ["Te", "2n", 0.2183, 0.5, 0.9573]], "relaxed_in": "r²SCAN+rVV10", "starting_structure": "a calculated one from the Alexandria database"}, "values": {"band_gap_eV": 1.33, "gap_type": "between opposite spins", "valence_top_at": "zone-boundary point k = (0, 0, 0.5)", "conduction_bottom_at": "zone-boundary point k = (0, 0.5, 0.5)", "least_direct_gap_eV": 1.59, "least_direct_gap_at": "zone-boundary point k = (0, 0, 0.5)", "band_gap_with_spin_orbit_eV": null}, "ground_state": {"method": "r²SCAN+rVV10", "program": "dft", "energy_above_hull_meV_per_atom": 1, "band_gap_eV": 0.54, "magnetic_order": "ferromagnetic", "kind_of_order_is_decided_in_this_method": false}, "notes_on_the_results": {"notes": ["The valence top is in the minority spin, and the conduction bottom in the other.", "The remaining notes are on the crystal's structure and ground state.", "The crystal's relaxation began in space group C2/m with 9 atoms in the primitive cell, and didn't keep that symmetry.", "The magnetic order is undecided, since an order that lay near or below parallel spins in rougher runs has no final run on this structure."]}, "run_times": {"this_property": ["HSE06 single point with band energies (9 atoms, 30 k-points, bands at 9 k-points, spin-polarised): 72 min on 16 vCPUs (Intel Xeon).", "PBEsol+U single point, 2 runs (9 atoms, 12 k-points, spin-polarised): 26 s to 4.7 min each on 4 vCPUs (Intel Xeon).", "PBEsol+U search for the lowest filling of the orbitals (9 atoms, 12 k-points, spin-polarised, light settings): 8.9 min on 4 vCPUs (Intel Xeon).", "HSE06 single point with band energies, with its SCF unconverged, 2 runs (9 atoms, 30 k-points, bands at 9 k-points, spin-polarised): 1.8 to 2.3 min each on 16 vCPUs.", "Together these used 21 vCPU-hours."]}}